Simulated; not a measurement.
{"material": "amorphous Ti₀.₉Ta₀.₁O₁.₇₆N₀.₂ on 4H-SiC", "family": "amorphous insulators on GaN and silicon carbide", "design": {"channel": "4H-SiC", "host": "Ti", "guest": "Ta", "share": 0.1, "nitrogen": 0.1}, "what": "one cell of amorphous Ti₀.₉Ta₀.₁O₁.₇₆N₀.₂", "formula": "Ta4Ti32N8O62", "method": "Quenched from the melt with the learned potential PET-MAD, which also gave the vibrations, and relaxed with its cell in r²SCAN (our DFT code). The gap with vibrations is from one snapshot, so its difference from the gap at rest is noisy. A gap is at Γ. It passes over one filled level for every 20 anions, and up to as many empty ones that are spread over fewer than ten atoms. The number of empty levels that are passed over is 0 in r²SCAN, 0 in HSE06, and in dielectric-dependent PBE0 0 at rest and 3 in the snapshot. So those four gaps may not all end on the same level. With no empty level passed over in each, and the same filled ones, the gaps would be 2.86, 3.88, 4.25 and 3.75 eV. Our DFT code is version 0.2.0, and VASP is version 6.6.1, in our patched build r10. PET-MAD gives forces in two ways, as the gradient of its energy and by a quicker direct prediction, which needn't agree with it. This cell was quenched with the gradient, and the glasses in the method's own check against measurements with the direct forces. The optical permittivity is from r²SCAN in VASP.", "check_against_measurements": {"summary": "Barriers for holes were compared with 18 photoemission values from three groups, mostly of simple oxides on GaN. A change of insulator within one group's values was 0.63 eV off, against 1.03 eV for predicting no change, but among the metal oxides alone it was hardly better than predicting no change. Barriers for electrons failed the same check (1.6 eV off, no better than no change), and oxynitrides, the interface's own dipole and the other properties are unchecked.", "properties": {"barrier for holes": {"bar": "missed, with an error in a change of 0.63 eV, where 0.5 was allowed and predicting no change gives 1.03", "least_change_taken_as_resolved": "0.65 eV"}}, "failed": {"barrier for electrons": "an error in a change of 1.63 eV, against a bar of 0.50 and 1.60 for predicting no change"}}, "known_limit": "Against 12 measured cases on GaN and SiC, ten of this method's conduction edges were within about 0.8 eV, as often high as low. MgO's was about 3 eV too low, and that of an oxide of Al and Ti 1.5 eV too high. So a change in the barrier for electrons between insulators was no better than predicting none.", "caveats": ["By our own rule, a cell is partly crystallised if its cations' strongest Bragg peak is over half a perfect crystal's. Glassy ones have 0.15 to 0.4 of it, and some lie between.", "The hybrid's gaps of these glasses can miss those of real films by about 2 eV either way. Silica's is 9.9 eV against a measured 8.9 (Afanas'ev and Stesmans, 2000), and MgO's barriers on GaN are 2.3 eV for holes and 0.1 for electrons, against a measured 1.2 and 2.8 (Supardan and colleagues, 2019)."], "quench_ps": 13.8, "partly_crystallised": false, "density_g_cm3": 3.848, "optical_permittivity_zz": 4.857, "gap_ev": {"r2scan": 2.859, "hse06": 3.876, "dielectric_dependent_pbe0": 4.252, "dielectric_dependent_pbe0_with_vibrations": 4.014}, "cations": {"Ta": {"anions_around": 5.75, "median_bond_angstrom": 2.022}, "Ti": {"anions_around": 5.125, "median_bond_angstrom": 1.913}}, "largest_force_left_ev_angstrom": 0.057, "structure_from_learned_potential": {"lattice_angstrom": [[11.411, 0.0, 0.0], [0.0, 11.411, 0.0], [0.0, 0.0, 11.411]], "sites_fractional": [["Ti", 0.2789, 0.2145, 0.2129], ["Ti", 0.0371, 0.2637, 0.3456], ["Ta", 0.372, 0.9167, 0.1326], ["O", 0.4329, 0.2119, 0.2697], ["O", 0.3576, 0.4963, 0.8855], ["Ti", 0.4703, 0.3936, 0.86], ["O", 0.3234, 0.0915, 0.0941], ["Ti", 0.0515, 0.572, 0.3398], ["N", 0.6158, 0.7197, 0.3667], ["O", 0.1057, 0.3962, 0.9089], ["O", 0.9922, 0.5615, 0.1933], ["O", 0.2968, 0.0206, 0.8555], ["O", 0.4115, 0.9494, 0.6253], ["Ti", 0.1289, 0.8415, 0.202], ["O", 0.0699, 0.1309, 0.4597], ["O", 0.8576, 0.4684, 0.7544], ["O", 0.8338, 0.4946, 0.0551], ["O", 0.7967, 0.0724, 0.868], ["O", 0.8293, 0.8323, 0.7714], ["Ti", 0.5344, 0.871, 0.6857], ["O", 0.1149, 0.7231, 0.5749], ["Ti", 0.8697, 0.4277, 0.2056], ["N", 0.1546, 0.7026, 0.2734], ["N", 0.049, 0.9121, 0.3262], ["O", 0.7227, 0.6227, 0.5512], ["Ti", 0.5137, 0.6832, 0.2316], ["Ti", 0.0065, 0.491, 0.8223], ["Ti", 0.7828, 0.6659, 0.3867], ["O", 0.5794, 0.4703, 0.7285], ["Ta", 0.5173, 0.3635, 0.5939], ["Ti", 0.5526, 0.6765, 0.5204], ["O", 0.6732, 0.6456, 0.866], ["O", 0.4144, 0.566, 0.2959], ["O", 0.9934, 0.79, 0.1156], ["O", 0.6553, 0.8654, 0.5701], ["O", 0.6522, 0.1809, 0.3732], ["Ti", 0.959, 0.0706, 0.8597], ["O", 0.5104, 0.7193, 0.6753], ["O", 0.5087, 0.5243, 0.5062], ["Ti", 0.793, 0.9182, 0.6395], ["Ti", 0.947, 0.0998, 0.5632], ["O", 0.9887, 0.3107, 0.176], ["O", 0.5445, 0.1965, 0.5582], ["O", 0.4886, 0.9898, 0.014], ["Ti", 0.7321, 0.7915, 0.8923], ["Ti", 0.3909, 0.1169, 0.9415], ["O", 0.2088, 0.508, 0.3451], ["Ti", 0.7326, 0.1654, 0.2334], ["O", 0.1886, 0.2851, 0.3414], ["N", 0.1273, 0.1158, 0.2185], ["Ti", 0.3615, 0.9167, 0.4768], ["O", 0.9189, 0.9986, 0.0832], ["O", 0.7527, 0.327, 0.2132], ["O", 0.8881, 0.1446, 0.2639], ["O", 0.3979, 0.3426, 0.4681], ["Ti", 0.2062, 0.6506, 0.6709], ["Ti", 0.6852, 0.5542, 0.0023], ["O", 0.7874, 0.5391, 0.3067], ["O", 0.7172, 0.9917, 0.2416], ["O", 0.4182, 0.7694, 0.4663], ["N", 0.283, 0.9323, 0.2694], ["O", 0.3211, 0.0897, 0.4378], ["O", 0.7728, 0.0808, 0.6163], ["Ti", 0.3457, 0.4923, 0.437], ["O", 0.367, 0.2835, 0.9389], ["Ti", 0.7193, 0.2114, 0.5212], ["Ti", 0.2029, 0.8919, 0.8782], ["N", 0.9277, 0.9239, 0.5493], ["O", 0.0542, 0.9401, 0.8637], ["O", 0.237, 0.7662, 0.7874], ["O", 0.6144, 0.9074, 0.8207], ["O", 0.195, 0.9117, 0.4957], ["Ti", 0.0416, 0.8289, 0.4715], ["O", 0.4241, 0.3208, 0.7189], ["Ti", 0.4645, 0.1526, 0.4118], ["Ta", 0.9942, 0.1413, 0.1264], ["O", 0.106, 0.5343, 0.7131], ["Ti", 0.9425, 0.645, 0.0547], ["N", 0.8031, 0.7224, 0.0336], ["Ti", 0.7272, 0.4971, 0.6659], ["O", 0.2311, 0.8699, 0.0424], ["O", 0.3709, 0.7307, 0.1501], ["O", 0.5986, 0.4306, 0.9588], ["Ti", 0.8321, 0.8636, 0.1332], ["O", 0.2968, 0.5603, 0.569], ["O", 0.7092, 0.9059, 0.0203], ["Ti", 0.2707, 0.6073, 0.2085], ["O", 0.5374, 0.1463, 0.8677], ["O", 0.9858, 0.4191, 0.3688], ["O", 0.5155, 0.9877, 0.4019], ["N", 0.6966, 0.3647, 0.5735], ["O", 0.0006, 0.6216, 0.9097], ["O", 0.6819, 0.1482, 0.077], ["O", 0.2218, 0.5471, 0.073], ["Ta", 0.6492, 0.0536, 0.9492], ["O", 0.7983, 0.7983, 0.281], ["O", 0.9903, 0.127, 0.7132], ["Ti", 0.2455, 0.4155, 0.98], ["O", 0.5261, 0.857, 0.2065], ["O", 0.8771, 0.2264, 0.4839], ["O", 0.5959, 0.6134, 0.1215], ["Ti", 0.6281, 0.8941, 0.3255], ["O", 0.2528, 0.3295, 0.1194], ["O", 0.954, 0.6822, 0.4203], ["Ti", 0.1641, 0.024, 0.3669], ["O", 0.0184, 0.1747, 0.9623]]}, "structure_after_r2scan": {"lattice_angstrom": [[11.487, 0.113, -0.006], [0.113, 11.345, -0.101], [-0.006, -0.101, 11.126]], "sites_fractional": [["Ti", 0.2697, 0.2041, 0.2048], ["Ti", 0.0458, 0.2986, 0.3903], ["Ta", 0.3684, 0.9098, 0.1295], ["O", 0.4267, 0.2067, 0.2587], ["O", 0.3605, 0.4924, 0.8958], ["Ti", 0.4722, 0.3899, 0.8628], ["O", 0.3198, 0.0799, 0.0862], ["Ti", 0.0613, 0.5969, 0.3673], ["N", 0.612, 0.7169, 0.3654], ["O", 0.1158, 0.3902, 0.8797], ["O", 0.9845, 0.5639, 0.2207], ["O", 0.2975, 0.0128, 0.8455], ["O", 0.4176, 0.9479, 0.6162], ["Ti", 0.1245, 0.855, 0.2063], ["O", 0.0806, 0.1485, 0.4856], ["O", 0.8573, 0.4713, 0.7585], ["O", 0.8442, 0.4889, 0.0572], ["O", 0.7963, 0.0431, 0.839], ["O", 0.838, 0.8113, 0.7735], ["Ti", 0.5496, 0.8788, 0.6701], ["O", 0.1329, 0.6972, 0.5129], ["Ti", 0.8607, 0.431, 0.2129], ["N", 0.1546, 0.7113, 0.2659], ["N", 0.0438, 0.9245, 0.3389], ["O", 0.7152, 0.6216, 0.5552], ["Ti", 0.5126, 0.676, 0.223], ["Ti", 0.0084, 0.4939, 0.8146], ["Ti", 0.7785, 0.6674, 0.3988], ["O", 0.5672, 0.4725, 0.73], ["Ta", 0.5184, 0.3586, 0.5963], ["Ti", 0.5386, 0.6656, 0.5093], ["O", 0.6881, 0.6238, 0.8539], ["O", 0.4166, 0.5573, 0.2868], ["O", 0.9887, 0.7951, 0.123], ["O", 0.6811, 0.8905, 0.5741], ["O", 0.6438, 0.19, 0.3631], ["Ti", 0.9515, 0.082, 0.8802], ["O", 0.5233, 0.7259, 0.6631], ["O", 0.5094, 0.5091, 0.4945], ["Ti", 0.8043, 0.9388, 0.6716], ["Ti", 0.9494, 0.1191, 0.5839], ["O", 0.9817, 0.3137, 0.2321], ["O", 0.5549, 0.1945, 0.5569], ["O", 0.4935, 0.9899, 0.0114], ["Ti", 0.7386, 0.7754, 0.8891], ["Ti", 0.3925, 0.1094, 0.9323], ["O", 0.2148, 0.5145, 0.3412], ["Ti", 0.7175, 0.1667, 0.2182], ["O", 0.1952, 0.28, 0.3443], ["N", 0.1278, 0.0996, 0.2205], ["Ti", 0.3589, 0.9135, 0.4673], ["O", 0.92, 0.0043, 0.0709], ["O", 0.7488, 0.3267, 0.1996], ["O", 0.8649, 0.1323, 0.2623], ["O", 0.4022, 0.3278, 0.4634], ["Ti", 0.2024, 0.6473, 0.6462], ["Ti", 0.6951, 0.539, 0.9969], ["O", 0.7856, 0.5294, 0.3266], ["O", 0.7047, 0.9919, 0.2249], ["O", 0.4059, 0.7591, 0.4576], ["N", 0.2876, 0.9261, 0.2731], ["O", 0.3212, 0.092, 0.4371], ["O", 0.7819, 0.1043, 0.6132], ["Ti", 0.349, 0.4788, 0.4279], ["O", 0.3748, 0.2767, 0.9456], ["Ti", 0.7279, 0.2227, 0.5111], ["Ti", 0.1989, 0.8923, 0.8694], ["N", 0.9432, 0.9451, 0.5846], ["O", 0.0568, 0.9585, 0.8643], ["O", 0.2203, 0.7696, 0.7609], ["O", 0.6199, 0.8934, 0.8166], ["O", 0.1955, 0.9185, 0.5042], ["Ti", 0.0419, 0.8451, 0.4806], ["O", 0.4222, 0.3149, 0.7212], ["Ti", 0.4646, 0.1572, 0.4068], ["Ta", 0.9851, 0.1424, 0.1473], ["O", 0.0901, 0.5527, 0.6953], ["Ti", 0.9494, 0.6417, 0.0694], ["N", 0.8078, 0.7151, 0.0368], ["Ti", 0.7204, 0.5056, 0.6792], ["O", 0.2265, 0.8661, 0.0368], ["O", 0.3711, 0.7218, 0.1395], ["O", 0.6096, 0.4162, 0.9556], ["Ti", 0.8295, 0.8653, 0.1329], ["O", 0.3049, 0.5409, 0.5732], ["O", 0.7133, 0.8997, 0.0134], ["Ti", 0.2678, 0.6065, 0.2043], ["O", 0.5331, 0.1265, 0.8445], ["O", 0.0242, 0.4497, 0.4356], ["O", 0.5138, 0.9864, 0.3961], ["N", 0.6972, 0.369, 0.5818], ["O", 0.0115, 0.6132, 0.9224], ["O", 0.6831, 0.151, 0.0518], ["O", 0.2115, 0.5334, 0.0741], ["Ta", 0.6444, 0.0408, 0.9359], ["O", 0.7868, 0.8024, 0.2815], ["O", 0.9833, 0.1554, 0.7382], ["Ti", 0.2421, 0.4046, 0.9741], ["O", 0.524, 0.8484, 0.1975], ["O", 0.8875, 0.2439, 0.4789], ["O", 0.6024, 0.6059, 0.114], ["Ti", 0.6266, 0.8924, 0.3171], ["O", 0.2156, 0.3056, 0.1031], ["O", 0.9387, 0.7064, 0.4301], ["Ti", 0.1658, 0.0454, 0.3834], ["O", 0.9869, 0.2008, 0.987]]}, "run_times": ["r²SCAN and HSE06 on the channel's crystal in our DFT code (8 atoms): 8 s on 16 vCPUs (Intel Xeon).", "melt and quench of the insulator on the channel with PET-MAD, 10 runs (277 atoms): 1,419 to 4,903 s each on 16 vCPUs (AMD EPYC).", "r²SCAN relaxation of the stack in our DFT code, 10 runs (373 atoms): 224 to 1,053 s each on 16 vCPUs (AMD EPYC, Intel Xeon).", "melt, quench and vibrations of the glass with PET-MAD, on its energy's gradient, 6 runs (106 atoms): 3,143 to 3,924 s each on 4 vCPUs (AMD EPYC).", "r²SCAN relaxation of the glass in our DFT code, 6 runs (106 atoms): 143 to 708 s each on 16 vCPUs (AMD EPYC, Intel Xeon).", "levels of the glass in our DFT code, once with HSE06 and twice with dielectric-dependent PBE0, 6 runs (106 atoms): 337 to 594 s each on 16 vCPUs (AMD EPYC)."]}